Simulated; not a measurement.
{"formula": "Cu3Au2Si", "space_group": "Cm", "property": "Bader charges", "method": {"name": "r²SCAN, with Bader's analysis of the density", "program": "our DFT code", "known_error": "In our tests on over 100 crystals, our DFT code's and VASP's mean charges of an element differed by 0.01 e in the median, and by about 0.3 e at most, in perchlorates, where our DFT code's match a calculation with all the electrons."}, "notes": ["A Bader charge is not an oxidation state: in a salt it's usually smaller, and in an alloy it also counts how the atoms share the space.", "Our own script averages the atoms' charges, and gives any maximum of the density on a bond between two like atoms of a non-metal or metalloid to those atoms.", "Electrons between the atoms, as in an electride, count as an atom's unless the density has a maximum there.", "The values leave out spin–orbit coupling."], "caution": "The crystal's structure or ground state is in some doubt; see the notes after the results.", "structure": {"cell": {"a": 8.694, "b": 3.743, "c": 5.74, "beta": 115.34}, "sites": [["Cu", "2a", 0, 0, 0], ["Cu", "2a", 0.0383, 0, 0.4626], ["Cu", "2a", 0.3605, 0, 0.154], ["Au", "2a", 0.6512, 0, 0.8306], ["Au", "2a", 0.7212, 0, 0.3599], ["Si", "2a", 0.3405, 0, 0.703]], "relaxed_in": "r²SCAN", "starting_structure": "a calculated one from the Alexandria database"}, "values": {"mean_charges_e": {"Cu": 0.19, "Au": -0.57, "Si": 0.56}, "mean_basin_volumes_Å3": {"Cu": 11.5, "Au": 18.8, "Si": 12.2}}, "ground_state": {"method": "r²SCAN", "program": "our DFT code", "energy_above_hull_meV_per_atom": 92, "magnetic_order": "none"}, "notes_on_the_results": {"notes": ["The remaining notes are on the crystal's structure and ground state.", "The crystal's relaxation moved far from the starting structure."]}, "run_times": {"this_property": ["Our DFT code, r²SCAN single point with Bader charges (6 atoms, 980 k-points): 84 s on 4 vCPUs (Intel Xeon)."]}}